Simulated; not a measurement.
{"formula": "Zn3In2S6", "space_group": "P3m1", "property": "orbital make-up of the electronic states", "method": {"name": "r²SCAN+rVV10, with Löwdin's projections of the states", "program": "our DFT code", "known_error": "In our tests on 61 crystals, our DFT code and VASP agreed within 0.05 eV on a centre and 1 point on a share nine times in ten, but another choice of orbitals often changes a share by 10 to 60% of itself, and typically moves a centre by 0.1 eV, or by 0.3 for an early metal's d and 0.7 for a metal's p."}, "notes": ["Our DFT code projects the states on free atoms' orbitals, made orthogonal by Löwdin's method, and our own script averages over energy, so counts and shares are approximate.", "A shell's centre is the mean energy of the middle 80% of its filled states, over all its element's atoms, and its marks are the means around their 10% and 90% points. Its count includes its share of the bonds, so a formally empty shell has one too.", "In our tests against measurement (in arXiv:1505.05245 and arXiv:2007.11150), r²SCAN put the d states of Zn and Cd 1.6 to 3.2 eV too high.", "Energies are from the valence-band top, and states are counted down to −17 eV. A shell may have gaps between its marks, so its centre is a mean and needn't be a level. Weight in a distant band can pull a mark far out, and the centre too.", "The shares of the highest filled and the lowest empty state are means over any states that are degenerate with them. Those within 0.3 eV can differ, since a flatter band nearby can outweigh that state.", "The rest of the states lies in shells that aren't named, such as most elements' outer s, or in no orbital, as between the atoms. Most metals' empty p shells aren't projected on, so their neighbours' counts and shares take in part of that weight.", "These states are calculated without spin–orbit coupling, which would split In 5p."], "caution": "The crystal's structure or ground state is in some doubt; see the notes after the results.", "values": {"filled_shells": {"Zn 3d": {"electrons_per_atom": 10.0, "centre_eV": -6.87, "lower_mark_eV": -8.4, "upper_mark_eV": -5.4}, "In 5s": {"electrons_per_atom": 0.9, "centre_eV": -7.78, "lower_mark_eV": -14.6, "upper_mark_eV": -4.8}, "In 5p": {"electrons_per_atom": 1.5, "centre_eV": null, "lower_mark_eV": null, "upper_mark_eV": -3.1}, "S 3p": {"electrons_per_atom": 4.9, "centre_eV": -3.69, "lower_mark_eV": -6.8, "upper_mark_eV": -1.2}}, "shares_within_0.3_eV_of_the_valence_band_top_percent": {"S 3p": 87, "Zn 3d": 9, "the rest": 4}, "shares_within_0.3_eV_of_the_conduction_band_bottom_percent": {"S 3p": 42, "In 5s": 29, "In 5p": 1, "Zn 3d": 1, "the rest": 28}, "shares_of_the_highest_filled_state_percent": {"S 3p": 88, "Zn 3d": 9, "the rest": 3}, "shares_of_the_lowest_empty_state_percent": {"In 5s": 31, "S 3p": 30, "the rest": 38}}, "structure": {"cell": {"a": 3.859, "c": 18.157}, "sites": [["Zn", "1a", 0, 0, 0], ["Zn", "1a", 0, 0, 0.4221], ["Zn", "1b", "1/3", "2/3", 0.5892], ["In", "1b", "1/3", "2/3", 0.1845], ["In", "1c", "2/3", "1/3", 0.7957], ["S", "1a", 0, 0, 0.2401], ["S", "1a", 0, 0, 0.556], ["S", "1a", 0, 0, 0.8764], ["S", "1b", "1/3", "2/3", 0.0461], ["S", "1b", "1/3", "2/3", 0.3847], ["S", "1b", "1/3", "2/3", 0.7232]], "relaxed_in": "r²SCAN+rVV10", "starting_structure": "a calculated one from the Materials Project"}, "ground_state": {"method": "r²SCAN+rVV10", "program": "our DFT code", "energy_above_hull_meV_per_atom": 78, "magnetic_order": "none"}, "notes_on_the_results": {"notes": ["Part of In 5p lies far down, among the s bands, which pull its lower mark down to −14.4 eV, and can pull its centre too, which comes out at −7.43 eV, so neither is given as a value.", "The remaining notes are on the crystal's structure and ground state.", "In r²SCAN+rVV10, a gap as narrow as this crystal's is often half the real one, or less."]}, "run_times": {"this_property": ["Our DFT code, r²SCAN+rVV10 single point with density of states (11 atoms, 243 k-points, 867-point k-mesh for the density of states): 22 s on 16 vCPUs (AMD EPYC)."]}}